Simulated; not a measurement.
{"formula": "MnRuSi", "space_group": "Pnma", "property": "plasma frequency and Fermi velocity", "method": {"name": "r²SCAN", "program": "The DFT code and BoltzTraP2 26.3.1", "known_error": "In our tests on 28 metals, its plasma frequencies missed the measured ones by 13% in the median and were mostly too high, most of all in the magnets Fe and FeSn, at 1.7 and 2.6 times the measured."}, "notes": ["BoltzTraP2 interpolated the bands from 540 irreducible k-points. The sums over the Fermi surface are at 300 K, without spin–orbit coupling. The plasma frequency is Drude's, unscreened. All electrons are taken to have one mean free path λ, which isn't calculated. Correlations that make electrons heavier are left out.", "These are the figures of the magnetic order that is given, and can change much with that order.", "The remaining notes are on the crystal's structure and ground state.", "r²SCAN can give a metal moments that are too large, or that the real one lacks, and can choose the wrong order.", "r²SCAN's large moments on Mn made several metals' volumes over 5% too large in our tests."], "caution": "The crystal's structure or ground state is in some doubt; see the notes after the results.", "structure": {"cell": {"a": 6.189, "b": 3.89, "c": 6.983}, "sites": [["Mn", "4c", 0.0217, 0.25, 0.1822], ["Ru", "4c", 0.1619, 0.25, 0.562], ["Si", "4c", 0.2813, 0.25, 0.8816]], "relaxed_in": "r²SCAN", "starting_structure": "a calculated one from the Alexandria database"}, "values": {"plasma_frequency_eV": 2.5, "rms_fermi_velocity_1e5_m_per_s": 2.77, "resistivity_times_mean_free_path_1e-16_ohm_m2": 23.8, "lowest_plasma_frequency_eV": 1.67, "highest_plasma_frequency_eV": 2.93, "resistivity_times_mean_free_path_along_best_axis_1e-16_ohm_m2": 18.5, "resistivity_times_mean_free_path_along_worst_axis_1e-16_ohm_m2": 42.7}, "ground_state": {"method": "r²SCAN", "program": "dft", "energy_above_hull_meV_per_atom": 0, "magnetic_order": "antiferromagnetic"}, "notes_on_the_results": {"notes": ["The plasma frequency is 2.93 eV along a, 2.71 along b and 1.67 along c, with a root mean square of 2.50. On their own k-mesh, these sums have 0.44 states per eV and atom at the Fermi level.", "The resistivity times λ is 18.5 × 10⁻¹⁶ Ω m² along a, 20.5 along b and 42.7 along c, with a harmonic mean of 23.8.", "The remaining notes are on the crystal's structure and ground state.", "The crystal's relaxation moved far from the starting structure."]}, "run_times": {"this_property": ["r²SCAN single point with band energies, 5 runs (12 atoms, 540 k-points, spin-polarised): from 39 s (bands at 90 k-points) to 66 s (bands at 320 k-points) on 16 vCPUs (AMD EPYC), summing to 4.4 min.", "BoltzTraP2, band interpolation and Boltzmann transport, 3 runs (12 atoms, 10 bands): from 4 s (90 irreducible k-points) to 5 s (540 irreducible k-points) on 4 vCPUs (AMD EPYC), summing to 13 s.", "Together these used 71 vCPU-minutes."]}}